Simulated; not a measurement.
{"formula": "MgCrP2O7", "space_group": "P-1", "property": "refractive index and optical absorption", "method": {"name": "r²SCAN+U by independent particles, moved to HSE06's gap, without excitons, local fields, phonons or spin–orbit coupling", "program": "dft", "known_error": "We have no test on magnets, and in our tests on 54 other crystals with direct gaps over 1.2 eV, it missed the refractive index measured below the gap by 3% on average."}, "notes": ["In a magnet one shift for all transitions is crude, and those within an ion's own shell, which colour many such crystals, are missing.", "The onsets share the error of HSE06's gap. In our tests on 44 magnetic insulators of 3d metals, HSE06 missed the measured gap, mostly an edge of absorption, by 0.7 eV on average, and was usually too wide.", "Coordinates of k are in the reciprocal axes of the conventional cell.", "The remaining notes are on the crystal's structure and ground state.", "In our tests on oxides, the gap in r²SCAN with a U missed measured ones by 0.5 eV on average, and was about as often too wide as too narrow.", "r²SCAN+U can choose the wrong magnetic order, or give one to a crystal that really has none."], "values": {"refractive_index_at_long_wavelengths": 1.63, "electronic_permittivity": 2.66, "refractive_index_at_589_nm": 1.65, "refractive_index_at_589_nm_by_polarisation": {"at 17° from c": 1.63, "at 42° from a": 1.65, "at 48° from a": 1.66}, "birefringence_at_long_wavelengths": 0.03, "birefringence_at_589_nm": 0.031, "abbe_number": 67, "onset_of_direct_absorption_at_1_per_μm_eV": 5.08, "onset_above_band_gap_eV": 0.68, "onset_of_direct_absorption_at_10_per_μm_eV": 6.73, "direct_absorption_at_589_nm_per_μm": 0, "efficiency_of_an_ideal_solar_cell_0.5_μm_thick_by_direct_absorption_percent": 0.0}, "structure": {"cell": {"a": 6.268, "b": 6.345, "c": 7.19, "alpha": 69.78, "beta": 74.92, "gamma": 81.34}, "sites": [["Mg", "2i", 0.0658, 0.2118, 0.3077], ["Cr", "2i", 0.3218, 0.409, 0.7234], ["P", "2i", 0.1691, 0.7107, 0.2659], ["P", "2i", 0.3877, 0.8635, 0.8201], ["O", "2i", 0.0094, 0.5575, 0.2537], ["O", "2i", 0.0551, 0.8694, 0.3852], ["O", "2i", 0.2462, 0.7183, 0.7716], ["O", "2i", 0.256, 0.8755, 0.0446], ["O", "2i", 0.3743, 0.1051, 0.6884], ["O", "2i", 0.3548, 0.564, 0.3537], ["O", "2i", 0.3825, 0.2387, 0.1619]], "relaxed_in": "r²SCAN+U (U = 1 eV on Cr)", "starting_structure": "a calculated one from the Materials Project"}, "ground_state": {"method": "r²SCAN+U", "program": "dft", "energy_above_hull_meV_per_atom": 41, "magnetic_order": "antiferromagnetic"}, "notes_on_the_results": {"notes": ["Every transition is moved up by 1.63 eV, which makes the least direct gap 4.48 eV, as in HSE06. The band gap in HSE06 is 4.39 eV, and without phonons nothing is absorbed between the two.", "The transition across r²SCAN+U's least direct gap, at the zone-boundary point k = (0, 0, 0.5), is forbidden or nearly so: its Kane energy 2|p|²/m is under 0.01 eV. No transition at that point up to 3.0 eV higher has a mean Kane energy of 1 eV.", "Direct absorption that is under 1 per μm, but can still matter in a thick piece, begins at the least direct gap of 4.48 eV.", "Some polarisation reaches 1 per μm at 5.02 eV, and at 5.32 eV all of them do, a spread of 0.30 eV. The first polarisation lies at 16° from b and the last perpendicular to the ab plane, 87° apart.", "Up to 11 eV, the mean ε₂, smoothed by 0.1 eV, has peaks of 0.19 at 5.3 eV, 0.41 at 6.8 eV and 1.9 at 9.8 eV.", "The remaining notes are on the crystal's structure and ground state.", "Another structure of this formula, one from the Materials Project in space group P-1 too but with its atoms arranged differently, lies 30 meV per atom below the crystal."]}, "run_times": {"this_property": ["HSE06 single point with band energies (22 atoms, 36 k-points, bands at 6 k-points, spin-polarised): 78 s on 16 vCPUs (AMD EPYC).", "r²SCAN+U single point with independent-particle optics (22 atoms, 168 k-points, 146 bands, k·p interpolation between the k-points, spin-polarised): 2.2 min on 16 vCPUs (AMD EPYC).", "r²SCAN+U single point with independent-particle optics (22 atoms, 168 k-points, 1 k-point for the optics, 43 empty bands, spin-polarised): 1.9 min on 16 vCPUs (AMD EPYC).", "Together these used 87 vCPU-minutes."]}}